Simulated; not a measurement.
{"formula": "SrMoO4", "space_group": "I4_1/a", "property": "the optical frequencies, with the atoms that move in each", "method": {"name": "lattice dynamics at Γ, starting from the crystal as relaxed in HSE06", "program": "our DFT code", "run_in": "HSE06", "as_run": ["Our DFT code calculated the vibrations at Γ by perturbation theory in HSE06, for the relaxed crystal. The force constants come from a coarser k-mesh than usual, and are corrected by the change that r²SCAN shows between the two."], "in_general": "The harmonic frequencies at the zone centre of the primitive cell are calculated in the ground state's own method and magnetic order, for a metal or an insulator. They leave out the longitudinal shift, anharmonicity and the rest of the zone, so they can't show that a crystal is stable. Against 15 or more crystals' measurements, r²SCAN's and HSE06's highest frequency was typically 2 or 3% off, more if soft. Our DFT code gives the force constants, or VASP the forces on displaced atoms, from which our own scripts take them. The scripts impose the crystal's symmetry and the acoustic sum rule, and find the modes."}, "notes": ["Our DFT code calculated the vibrations at Γ by perturbation theory in HSE06, for the relaxed crystal. The force constants come from a coarser k-mesh than usual, and are corrected by the change that r²SCAN shows between the two."], "structure": {"origin_choice": 2, "cell": {"a": 5.421, "c": 12.056}, "sites": [["Sr", "4a", 0, 0.25, 0.125], ["Mo", "4b", 0, 0.25, 0.625], ["O", "16f", 0.1337, 0.0141, 0.7054]], "relaxed_in": "HSE06", "starting_structure": "a measured one from the Crystallography Open Database"}, "values": {"lowest_optical_vibration_at_Γ_in_cm⁻¹": 99, "highest_vibration_at_Γ_without_the_longitudinal_shift_in_cm⁻¹": 933}, "notes_on_the_results": {"notes": ["Optical vibrations at Γ in cm⁻¹, each with the element that has the largest share of its kinetic energy: 99 (63% Mo), 112 (×2, 68% Sr), 131 (×2, 59% O), 133 (×2, 41% Mo), 141 (64% Sr), 152 (85% Sr), 154 (×2, 55% O), 183 (100% O), 227 (×2, 90% O), 240 (100% O), 275 (85% O), 321 (×2, 83% O), 328 (100% O), 329 (99% O), 378 (94% O), 386 (×2, 91% O), 399 (100% O), 403 (97% O), 810 (81% O), 815 (×2, 78% O), 827 (×2, 77% O), 869 (78% O), 933 (100% O), 933 (100% O). In a polar crystal these are the transverse frequencies.", "Each element's frequency in cm⁻¹, if one of its atoms moved in every primitive cell, all in step, with the other atoms held, as a root mean square over sites and directions: Sr 126, Mo 413 and O 516. The root mean square of all the frequencies at Γ, with the three acoustic ones as zero, is 456 cm⁻¹."]}, "run_times": {"this_calculation": ["Our DFT code, HSE06 DFPT Γ-point phonons with their ground state (12 atoms, 32 k-points): 4.9 min on 16 vCPUs (AMD EPYC).", "Our DFT code, r²SCAN DFPT Γ-point phonons with their ground state, 2 runs (12 atoms): 44 s (32 k-points) and 79 s (75 k-points) on 16 vCPUs (Intel Xeon).", "Together these used 1.9 vCPU-hours."]}}